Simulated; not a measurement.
{"formula": "Gd3GaO6", "space_group": "Cmc2_1", "property": "vacancy", "of": {"defect": "Ga vacancy", "charge": 0}, "method": {"name": "r²SCAN supercell, relaxed in a fixed cell", "program": "dft", "known_error": "In 25 pure metals the vacancy's energy was 0.3 eV from the measured one on average and up to 1.1 eV off, and five vacancies other than O's in compounds with a gap were 0.2 to 1.1 eV too low; no alloy or metallic compound was checked, and of magnetic compounds only two oxides, whose O vacancies were 0.3 and 0.9 eV too high."}, "notes": ["It is in an antiferromagnetic supercell of 80 atoms that repeats every 10.5 Å.", "In the compound the chemical potential of Ga is at most its element's, and wherever it is lower, the vacancy costs less by as much.", "Only the neutral defect was calculated, though in a crystal with a gap a charged one may cost less.", "The remaining notes are on the crystal's structure and ground state.", "The gap in r²SCAN is typically 20 to 30% too narrow, by our tests.", "r²SCAN can choose the wrong magnetic order, or give one to a crystal that really has none."], "caution": "Some of these results are doubtful; see the notes after them.", "structure": {"cell": {"a": 8.985, "b": 11.263, "c": 5.477}, "sites": [["Gd", "4a", 0, 0.1032, 0], ["Gd", "8b", 0.193, 0.3944, 0.0452], ["Ga", "4a", 0, 0.3074, 0.5777], ["O", "4a", 0, 0.2845, 0.2456], ["O", "4a", 0, 0.4595, 0.7143], ["O", "8b", 0.1562, 0.2375, 0.7508], ["O", "8b", 0.16, 0.0152, 0.2741]], "relaxed_in": "r²SCAN", "starting_structure": "a measured one from the Crystallography Open Database"}, "values": {"formation_energy_with_its_atom_put_in_its_element_eV": 8.35, "the_same_with_no_atom_moved_eV": 9.62, "element_as": "α-Ga (space group Cmce)", "change_of_net_moment_muB": 1.0}, "ground_state": {"method": "r²SCAN", "program": "dft", "energy_above_hull_meV_per_atom": 0, "magnetic_order": "antiferromagnetic", "kind_of_order_is_decided_in_this_method": false}, "notes_on_the_results": {"notes": ["Relaxing moves the nearest atoms: 4 O by between 0.87 Å inwards and 0.39 Å outwards. That counts only the distance from the site, and the whole move is up to 1.45 Å. The distances that shorten by 0.4 Å or more, to under 3.6 Å, are 1 O–O from 2.87 to 1.34 Å, 1 Gd–O from 4.31 to 3.29 Å, 1 Ga–O from 3.67 to 3.26 Å and 1 O–O from 4.57 to 3.56 Å.", "The crystal's gap in r²SCAN is 4.14 eV, and the vacancy leaves 1.0 empty states in it, about 1.3 eV above the valence band. Its filled levels lie up to about 0.3 eV above the valence band.", "Many real oxides, nitrides and halides trap a hole on one or two anions beside a cation's vacancy, and a functional without exact exchange tends to spread it. So such a vacancy's empty levels may lie much deeper in the gap, and nothing here shows that it is a shallow acceptor.", "A learned potential (PET-OMat) gave DFT its first guess. It also pushed the atoms around this vacancy to look for other minima, and the lowest that it reached in that way led DFT to the form that counts. Such a search can miss a still lower one. Four further starting structures for DFT had a new bond between two of the vacancy's anions. Those gave no clearly lower form. Also relaxed: the same site from a starting structure with bonded anions, 0.20 eV higher (its largest move is O's 1.93 Å, its shortest new contact is O–O at 1.34 Å and its highest filled level lies about 0.4 eV above the valence band); the same site from a starting structure with bonded anions, 0.35 eV higher (its largest move is O's 0.66 Å, its shortest new contact is O–O at 1.51 Å and its highest filled level lies about 0.4 eV above the valence band); the same site from a starting structure with bonded anions, 0.54 eV higher (its largest move is O's 1.68 Å, its shortest new contact is O–O at 1.35 Å and its highest filled level lies about 0.4 eV above the valence band); the same site from its first guess, 0.76 eV higher.", "The remaining notes are on the crystal's structure and ground state.", "The magnetic order is undecided, since the lowest states are too close to rank with confidence."]}, "run_times": {"this_property": ["The learned potential PET-OMat, relaxations of a supercell with a vacancy (79 atoms, 1 defect position): 62 s on 16 vCPUs (AMD EPYC).", "r²SCAN relaxation in a fixed cell, 8 runs (8 k-points, spin-polarised): from 2.0 min (80 atoms, 5 steps) to 6.8 min (79 atoms, 15 steps) on 16 vCPUs (AMD EPYC), summing to 30 min.", "r²SCAN single point, 5 runs (spin-polarised): from 24 s (20 atoms, 64 k-points) to 2.6 min (79 atoms, 16 k-points) on 16 vCPUs (AMD EPYC), summing to 6.9 min.", "r²SCAN single point (20 atoms, 32 k-points, spin-polarised): 38 s on 4 vCPUs (AMD EPYC).", "Together these used 10 vCPU-hours.", "Its runs, timed or not, include those on the perfect crystal, but not any shared ones behind its element's energy."]}}